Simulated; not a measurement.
{"formula": "Tl2Ac2PaS6", "space_group": "C2/m", "property": "band gap", "method": {"name": "HSE06, without phonons or spin–orbit coupling", "program": "dft", "known_error": "We have no test on such magnets, and in our tests on four magnetic dioxides of actinides HSE06 missed the measured gap by 0.3 eV on average."}, "notes": ["The least direct gap is taken within one spin.", "HSE06's band edges were sought on its k-mesh, at points where the ground state's bands lie at or near their edges, and where its own levels pointed to a narrower gap. So a place that symmetry doesn't fix is usually taken from those bands, and is only rough.", "Spin–orbit coupling, which is left out, splits a partly filled f shell, and may change this gap markedly.", "Coordinates of k are in the reciprocal axes of the conventional cell.", "The remaining notes are on the crystal's structure and ground state.", "Few compounds of Pa have been made, so a missing competing phase is likelier than usual.", "A partly filled 5f shell has several states in r²SCAN, and a calculation can end in one that is up to 0.1 eV per atom above the lowest, with another gap and another ranking of the magnetic orders.", "r²SCAN puts the filled 5f levels of protactinium too high and the empty ones too low, so the real gap may be much wider than r²SCAN's.", "r²SCAN+rVV10 can choose the wrong magnetic order, or give one to a crystal that really has none."], "caution": "The crystal's structure or ground state is in some doubt; see the notes after the results.", "values": {"band_gap_eV": 2.26, "gap_type": "between opposite spins", "valence_top_at": "Γ", "conduction_bottom_at": "near k = (0.67, 0, −0.33)", "least_direct_gap_eV": 2.3, "least_direct_gap_at": "zone-boundary point k = (0, 1, 0)", "band_gap_with_spin_orbit_eV": null}, "structure": {"cell": {"a": 7.514, "b": 12.873, "c": 7.669, "beta": 108.98}, "sites": [["Tl", "4g", 0, 0.1677, 0], ["Ac", "4h", 0, 0.3347, 0.5], ["Pa", "2c", 0, 0, 0.5], ["S", "4i", 0.2338, 0, 0.2891], ["S", "8j", 0.2221, 0.1564, 0.7038]], "relaxed_in": "r²SCAN+rVV10", "starting_structure": "a calculated one from the Alexandria database"}, "ground_state": {"method": "r²SCAN+rVV10", "program": "dft", "energy_above_hull_meV_per_atom": 120, "band_gap_eV": 0.75, "band_gap_with_spin_orbit_eV": 0.58, "magnetic_order": "ferromagnetic", "kind_of_order_is_decided_in_this_method": false}, "notes_on_the_results": {"notes": ["The valence top is in the majority spin, and the conduction bottom in the other.", "HSE06 with spin–orbit coupling isn't set up here for magnets. The change that the coupling makes in r²SCAN+rVV10 would leave a gap of 2.09 eV, but what it does to this partly filled shell there needn't hold in HSE06.", "The remaining notes are on the crystal's structure and ground state.", "The ground state's moments on protactinium are the spins alone, without the orbital moments that spin–orbit coupling brings. The real moments on protactinium, and their order, may be quite different, or they may vanish.", "The magnetic order is undecided, since the lowest states are too close to rank with confidence."]}, "run_times": {"this_property": ["HSE06 single point with band energies, 2 runs (11 atoms, 3×3×3 k-mesh, bands at 7 k-points, spin-polarised): 5.9 to 8.2 min each on 32 vCPUs (Intel Xeon).", "PBEsol+U single point, 2 runs (11 atoms, 8 k-points, spin-polarised): 25 to 38 s each on 4 vCPUs (Intel Xeon).", "PBEsol+U search for the lowest filling of the orbitals (11 atoms, 8 k-points, spin-polarised, light settings): 23 s on 4 vCPUs (Intel Xeon).", "Together these used 7.6 vCPU-hours."]}}